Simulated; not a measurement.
{"formula": "GaAl3N4", "space_group": "Cm", "property": "band gap's change with temperature", "method": {"name": "the non-adiabatic theory of Allen, Heine and Cardona, with r²SCAN's electrons and harmonic phonons from displaced atoms in a supercell, and a learned potential's thermal expansion", "program": "VASP 6.6.1, with our DFT code for the Born charges, the electronic permittivity and the expansion's effect on the gap; UPET 0.3.1 for the learned potentials; phonopy 4.13.0 to test the phonons; and our own scripts for the force constants, the longest polar waves, Fröhlich's estimate and the expansion", "known_error": "In our tests on tetrahedral group IV, III–V and II–VI semiconductors, 12 slopes near 300 K were typically 12% off measurement, mostly too gentle, and 15 zero-point shifts 40% off (most against the values in Miglio et al., arXiv:2011.12765), mostly too large in size, but other crystals may err far more: in LiH the method missed nearly all of the gap's measured fall from 0 to 300 K."}, "notes": ["Each shift, and each change of the cell, is from the static crystal, whose atoms are at rest. A band edge's shift is positive upward in energy. The edges' wave vectors are the ground state's, and a real or warm crystal may order its valleys otherwise. Excitons, spin–orbit coupling and the phonons' anharmonicity are left out.", "The thermal expansion is by the quasi-harmonic approximation to first order, in the learned potential PET-OMAD, on a structure that the potential relaxed and DFT didn't. Its strains are put on the cell that is given, and DFT gives their effect on the gap.", "Such potentials' expansions are typically 10 to 20% off measurement, and sometimes far more, and they often err on which axis expands more.", "The phonons were calculated in one supercell, of 96 atoms and with one wave vector for its electrons, and interpolated to a mesh of 26×26×16, with a correction for longer polar waves.", "A broadening of the levels by 20 meV leaves the polar phonons' part of the slope unsure by about 20%, and usually too steep.", "The interpolation has the atoms' dipoles but not their quadrupoles, which overstates the piezoelectric coupling to sound, and can steepen the gap's fall by a few hundredths of a meV/K.", "Fröhlich's binding, αħω, is what the field of the polar phonons alone would give a carrier at its band edge, and is only for comparison. Its mass is the square of the mean of √m over directions and over the edge's bands, a polar phonon's energy from the edge.", "The gap at 300 K is the ground state's gap plus the shift, so it has that gap's error.", "The remaining notes are on the crystal's structure and ground state.", "The gap in r²SCAN is typically 20 to 30% too narrow, by our tests."], "structure": {"cell": {"a": 11.437, "b": 3.125, "c": 5.41, "beta": 118.23}, "sites": [["Ga", "2a", 0, 0, 0], ["Al", "2a", 0.2479, 0, 0.5825], ["Al", "2a", 0.4992, 0, 0.4999], ["Al", "2a", 0.7503, 0, 0.0836], ["N", "2a", 0.1937, 0, 0.1936], ["N", "2a", 0.4357, 0, 0.7633], ["N", "2a", 0.6886, 0, 0.6899], ["N", "2a", 0.9389, 0, 0.2791]], "relaxed_in": "r²SCAN", "starting_structure": "an ordered model of a disordered alloy, made by putting other elements into a structure from the Materials Project or the Crystallography Open Database and relaxing it with the learned potential PET-OMat"}, "values": {"slope_at_300_K_meV_per_K": -0.47, "zero_point_shift_meV": -395, "shift_at_300_K_meV": -465, "change_from_0_to_300_K_meV": -70, "band_gap_at_300_K_in_r²SCAN_eV": 3.64, "by_vibrations_at_a_fixed_lattice": {"slope_at_300_K_meV_per_K": -0.39, "zero_point_shift_meV": -326, "shift_at_300_K_meV": -385}, "by_thermal_expansion": {"slope_at_300_K_meV_per_K": -0.09, "zero_point_shift_meV": -69, "shift_at_300_K_meV": -79}, "valence_edge_at_a_fixed_lattice": {"at": "Γ", "slope_at_300_K_meV_per_K": 0.18, "zero_point_shift_meV": 177, "shift_at_300_K_meV": 205}, "conduction_edge_at_a_fixed_lattice": {"at": "Γ", "slope_at_300_K_meV_per_K": -0.2, "zero_point_shift_meV": -149, "shift_at_300_K_meV": -180}, "frohlich_coupling": {"hole": 1.6, "electron": 0.64}, "frohlich_binding_meV": {"hole": 174, "electron": 69}, "frohlich_mass_m_e": {"hole": 1.9, "electron": 0.29}, "mean_electronic_permittivity": 4.5, "mean_static_permittivity": 8.5, "mean_polar_phonon_meV": 107, "mean_phonon_meV": 63, "rms_displacement_along_one_axis_pm": {"N": {"0 K": 4.8, "300 K": 5.9}, "Al": {"0 K": 4.2, "300 K": 5.6}, "Ga": {"0 K": 3.4, "300 K": 5.5}}, "volume_change_in_a_learned_potential_percent": {"0 K": 0.84, "300 K": 0.97}, "axes_change_at_300_K_in_a_learned_potential_percent": {"a": 0.34, "b": 0.31, "c": 0.31}}, "measured": ["Measured on Al0.75Ga0.25N (alloy, wurtzite, P63mc): band gap 5.25 eV (film, 300 K, deep-UV photoluminescence)."], "ground_state": {"method": "r²SCAN", "program": "our DFT code", "energy_above_hull_meV_per_atom": 5, "band_gap_eV": 4.1, "magnetic_order": "none"}, "notes_on_the_results": {"notes": ["A second learned potential, PET-MAD, gives its own expansion, likewise of a structure that it relaxed, which moves the gap by −72 meV at 0 K and −83 meV at 300 K, with a slope of −0.096 meV/K.", "Halving that mesh moves the shifts at 0 and 300 K by 6 and 3 meV, and the slope by 0.01 meV/K.", "In VASP's runs for the vibrations, the gap between the wave vectors of the ground state's edges is 4.11 eV before any shift."]}, "run_times": {"this_property": ["Our DFT code, r²SCAN single point, 8 runs (8 atoms): from 6 s (120 k-points) to 13 s (480 k-points) on 4 vCPUs (AMD EPYC), summing to 90 s.", "Our DFT code, r²SCAN DFPT permittivity and Born charges with their ground state (8 atoms, 120 k-points, further k-points of its own for the field's response): 10 s on 4 vCPUs (AMD EPYC 9R45).", "The learned potential PET-OMAD, relaxation, and quasi-harmonic phonons in supercells (8-atom unit cell): 2.2 min on 4 vCPUs (AMD EPYC).", "Our DFT code, r²SCAN single point with band energies, 7 runs (8 atoms, 120 k-points, bands at 104 k-points): 9 to 10 s each on 4 vCPUs (AMD EPYC), summing to 69 s.", "The learned potential PET-MAD, relaxation, and quasi-harmonic phonons in supercells (8-atom unit cell): 3.0 min on 4 vCPUs (AMD EPYC)."]}}